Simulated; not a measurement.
{"formula": "Sr6Zn2Al", "space_group": "Immm", "property": "plasma frequency and Fermi velocity", "method": {"name": "r²SCAN", "program": "The DFT code and BoltzTraP2 26.3.1", "known_error": "In our tests on 28 metals, its plasma frequencies missed the measured ones by 13% in the median and were mostly too high, most of all in the magnets Fe and FeSn, at 1.7 and 2.6 times the measured."}, "notes": ["BoltzTraP2 interpolated the bands from 2744 irreducible k-points. The sums over the Fermi surface are at 300 K, without spin–orbit coupling. The plasma frequency is Drude's, unscreened. All electrons are taken to have one mean free path λ, which isn't calculated. Correlations that make electrons heavier are left out.", "These are the figures of the magnetic order that is given, and can change much with that order.", "The remaining notes are on the crystal's structure and ground state.", "r²SCAN can give a metal moments that are too large, or that the real one lacks, and can choose the wrong order."], "structure": {"cell": {"a": 10.647, "b": 11.179, "c": 11.551}, "sites": [["Sr", "8l", 0, 0.318, 0.2494], ["Sr", "8m", 0.1886, 0, 0.164], ["Sr", "8n", 0.2754, 0.3248, 0], ["Zn", "4g", 0, 0.1771, 0], ["Zn", "4i", 0, 0, 0.3901], ["Al", "2b", 0, 0.5, 0.5], ["Al", "2d", 0.5, 0, 0.5]], "relaxed_in": "r²SCAN", "starting_structure": "a calculated one from the Alexandria database"}, "values": {"plasma_frequency_eV": 1.91, "rms_fermi_velocity_1e5_m_per_s": 2.9, "resistivity_times_mean_free_path_1e-16_ohm_m2": 42.1, "lowest_plasma_frequency_eV": 1.76, "highest_plasma_frequency_eV": 2.06, "resistivity_times_mean_free_path_along_best_axis_1e-16_ohm_m2": 39.9, "resistivity_times_mean_free_path_along_worst_axis_1e-16_ohm_m2": 45.5, "spin_polarisation_of_current_percent": 3}, "ground_state": {"method": "r²SCAN", "program": "dft", "energy_above_hull_meV_per_atom": 34, "magnetic_order": "ferrimagnetic"}, "notes_on_the_results": {"notes": ["The plasma frequency is 2.06 eV along b, 1.90 along c and 1.76 along a, with a root mean square of 1.91.", "The resistivity times λ is 39.9 × 10⁻¹⁶ Ω m² along b, 41.3 along c and 45.5 along a, with a harmonic mean of 42.1.", "The mean plasma frequency is 1.37 eV for the majority spin and 1.33 eV for the minority spin, which add in squares. In these sums the two spins have 0.33 and 0.31 states per eV and atom, with root-mean-square velocities of 2.89 and 2.91 × 10⁵ m/s. With one relaxation time, the current's spin polarisation is 3%, in favour of the majority spin."]}, "run_times": {"this_property": ["r²SCAN single point with band energies, 15 runs (18 atoms, 192 k-points, spin-polarised): from 74 s (bands at 25 k-points) to 5.4 min (bands at 500 k-points) on 16 vCPUs (AMD EPYC), summing to 47 min.", "BoltzTraP2, band interpolation and Boltzmann transport, 6 runs (18 atoms, 23 bands): from 5 s (58 irreducible k-points) to 73 s (2,744 irreducible k-points) on 4 vCPUs (AMD EPYC), summing to 1.8 min.", "Together these used 13 vCPU-hours."]}}